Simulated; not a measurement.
{"formula": "MgGa2As2", "space_group": "P2/m", "property": "band gap", "method": {"name": "HSE06, without phonons or spin–orbit coupling", "program": "dft", "known_error": "In our tests HSE06 closed several narrow gaps, of up to 0.3 eV, and an optical one of 0.75 eV. A zero can also be false where the real crystal has a lower symmetry."}, "structure": {"cell": {"a": 9.126, "b": 3.876, "c": 11.912, "beta": 95.39}, "sites": [["Mg", "1a", 0, 0, 0], ["Mg", "1g", 0.5, 0, 0.5], ["Mg", "2n", 0.2015, 0.5, 0.2781], ["Ga", "2m", 0.1128, 0, 0.561], ["Ga", "2m", 0.394, 0, 0.0565], ["Ga", "2n", 0.1852, 0.5, 0.8236], ["Ga", "2n", 0.3982, 0.5, 0.7154], ["As", "2m", 0.0253, 0, 0.756], ["As", "2m", 0.4295, 0, 0.2668], ["As", "2n", 0.2199, 0.5, 0.0334], ["As", "2n", 0.2715, 0.5, 0.5163]], "relaxed_in": "r²SCAN", "starting_structure": "a guess, made by putting other elements into another crystal's structure, and relaxing or resizing it with learned potentials"}, "values": {"band_gap_eV": 0.0}, "ground_state": {"method": "r²SCAN", "program": "dft", "energy_above_hull_meV_per_atom": 105, "band_gap_eV": 0.0, "magnetic_order": "none"}, "notes_on_the_results": {"notes": ["The valence and conduction bands overlap, by at least 0.27 eV.", "The remaining notes are on the crystal's structure and ground state.", "Another structure of this formula, one built by analogy with a form of CaGa₂As₂, in space group R-3m, lies 24 meV per atom below the crystal."]}, "run_times": {"this_property": ["HSE06 single point with band energies (20 atoms, 36 k-points, bands at 6 k-points): 42 s on 16 vCPUs (Intel Xeon)."]}}